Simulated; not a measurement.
{"material": "amorphous SiO₂/largely crystalline HfO₂ with an oxide layer of 75% Li and 25% Dy", "family": "dipole layers between amorphous silica and largely crystalline hafnia", "design": {"dopant": "Li", "codopant": "Dy", "share": 25}, "added_cations_1e14_per_cm2": {"Dy": 1.81, "Li": 5.44}, "method": "Learned potentials made this structure. NEP89 quenched the two films, and PET-MAD relaxed them, and then, with every mass set to 25 u, melted the middle of the stack at 5000 K, held it at 3200 K for 4.5 ps, cooled it to 1400 K in 9 ps and then to 100 K, and relaxed it. r²SCAN in our DFT code at 500 eV (PAW, Γ point, dipole correction) then relaxed it for up to 12 steps, towards 0.12 eV/Å. Atoms tagged 0 stayed where the potentials put them, and those tagged 2 moved as one body. The undoped stacks' and crystalline oxides' values were calculated beforehand in our DFT code, with the same PAW files. A threshold shift is the vacuum step of a blank, which is the same stack with a layer of HfO₂, less this stack's. The learned potential is poor for open 4f shells, so it melted Y in place of Dy, and only the DFT relaxation tells the two apart. There Dy is trivalent, with its 4f electrons held in the core, so their levels are left out of the gap.", "check_against_measurements": "This method missed its check: for six elements, differences between mean shifts were 0.32 V off, where 0.25 was allowed and predicting no change gives 0.44. That supports a large change's direction, and not its size. The other quantities are unchecked. Measured with Dy alone, in other stacks: about −0.25 V from a 1 nm cap, of which an unknown share reached the interface (Van Elshocht et al., Journal of Vacuum Science and Technology B 27, 209, 2009). No measured shift was compared for Li.", "limits": "There is no silicon channel, gate metal or fixed charge, and the layer was put at the interface by hand. The potentials have no explicit long-range electrostatics. PET-MAD's energies favour large dipoles more than r²SCAN's do, so it probably exaggerates differences between layers. The slab's free faces can set its gap. The melt's height is fixed by an assumed volume for each oxide, which the added thickness mostly repeats.", "note": "This is one small glass. Its step scatters from glass to glass by 0.6 to 1.2 V, depending on the layer, so only the mean of many is a prediction. A state's shares are as our DFT code divides it among the atoms, and another division would give other shares.", "caution": "Some of these results are doubtful; see the notes after them.", "zero_of_the_shifts": "The blank only adds HfO₂ to HfO₂, which should shift nothing, yet its vacuum step lies 0.26 ± 0.05 V from that of the stack with no layer, for an unknown cause. So the zero of these shifts is unsure by about that much, and those from the blank were mostly more negative than the measured ones.", "threshold_shift_of_all_cells_V": {"mean": -0.707, "standard_error": 0.075, "cells": 128, "mean_from_the_stack_with_no_layer": -0.443}, "r2SCAN": {"vacuum_step_hafnia_less_silica_eV": -1.224, "slab_gap_eV": 3.939, "highest_filled_state_shares": {"O": 0.92, "Si": 0.06, "Hf": 0.0, "Dy": 0.0, "Li": 0.02}, "lowest_empty_state_shares": {"O": 0.44, "Si": 0.01, "Hf": 0.48, "Dy": 0.02, "Li": 0.06}, "threshold_shift_V": 0.45, "largest_force_left_eV_per_angstrom": 0.077, "dopants": {"Dy": {"effective_coordination_number": 5.88, "oxygen_bond_angstrom": 2.301, "share_of_its_oxygens_on_Si": 0.38, "share_of_its_oxygens_on_Hf": 0.85}, "Li": {"effective_coordination_number": 2.83, "oxygen_bond_angstrom": 1.933, "share_of_its_oxygens_on_Si": 0.59, "share_of_its_oxygens_on_Hf": 0.59}}, "Si_O_Si_bridges": 42, "oxygens_on_one_Si": 12, "O_O_bonds": 0}, "structure_from_the_learned_potentials": {"cell_angstrom": [10.5, 10.5, 28.0], "elements": "O O O O O O Si O O O O Si O Si O O O O O O Si Si O O O Si O O Si Si O O Si O O O Si Si O O O Si O Si O Si O O O O O Si Si Si O O Si Si O Si O Si O Si O O O Si O O O Si O O O Hf O O O Hf Hf Hf O O O Hf Hf O O O O O O O O O O O Hf O O Hf O Hf O Hf O O Hf Hf O O Hf O O Hf Hf Hf O O O O O Hf Hf Hf O O O O O O Hf O O O Hf Hf O O Hf Hf O O Dy O O Dy Li Li Li Li Li O O O Li O", "tags": "10001101011011010100010001101011110100110100101110011000110110110010001012112222121121221212222111111221211221212112211222212111121221121112221211111111111111", "positions_angstrom": [[0.522, 5.22, 13.408], [0.661, 9.747, 8.247], [6.392, 0.08, 5.982], [7.056, 6.276, 7.872], [9.511, 1.038, 11.776], [6.656, 4.343, 9.748], [3.548, 4.322, 8.493], [10.266, 8.968, 12.688], [1.014, 5.761, 5.624], [2.648, 8.034, 8.939], [6.314, 7.716, 13.479], [2.032, 4.522, 5.923], [4.764, 6.569, 11.605], [6.425, 9.362, 10.064], [0.21, 8.219, 6.129], [8.67, 2.027, 9.496], [8.786, 9.761, 6.971], [3.706, 5.317, 9.739], [6.623, 9.384, 8.396], [3.448, 2.837, 9.141], [7.683, 5.137, 8.802], [6.323, 6.995, 12.04], [4.848, 4.446, 7.524], [6.923, 8.059, 6.046], [3.56, 4.6, 5.271], [10.29, 6.327, 9.636], [5.066, 3.94, 11.714], [0.083, 6.417, 8.035], [1.98, 9.419, 9.129], [8.781, 2.547, 7.996], [7.383, 0.081, 10.761], [2.677, 4.712, 12.094], [2.376, 7.711, 13.856], [3.607, 6.889, 14.448], [0.452, 0.403, 5.868], [0.421, 3.192, 11.828], [10.4, 6.648, 6.425], [6.131, 1.59, 6.549], [0.714, 5.35, 10.538], [9.137, 1.117, 16.514], [1.228, 3.154, 5.474], [1.042, 4.696, 12.001], [7.602, 1.926, 7.108], [0.953, 1.858, 6.435], [10.415, 7.759, 10.384], [5.069, 4.354, 5.917], [8.759, 5.824, 9.797], [6.982, 7.98, 10.87], [7.421, 2.72, 11.679], [2.431, 1.623, 7.044], [10.278, 2.245, 7.489], [0.142, 1.86, 12.663], [8.201, 1.493, 10.913], [3.51, 1.493, 8.236], [5.62, 2.829, 5.597], [5.017, 1.381, 7.703], [8.74, 1.074, 14.874], [6.641, 4.121, 11.362], [8.871, 6.285, 5.939], [4.01, 5.126, 11.328], [1.57, 9.681, 10.753], [7.275, 6.494, 6.28], [7.094, 5.516, 12.094], [0.786, 8.477, 11.545], [2.263, 4.556, 7.535], [8.531, 4.134, 7.864], [4.929, 9.461, 10.527], [10.399, 9.663, 6.801], [6.222, 5.468, 5.525], [3.064, 0.186, 9.046], [1.954, 7.575, 12.275], [7.186, 9.444, 6.861], [8.437, 10.133, 14.248], [4.016, 10.279, 22.717], [9.038, 6.206, 17.241], [9.629, 4.699, 18.75], [9.253, 2.632, 20.715], [7.513, 7.839, 22.671], [7.519, 10.282, 22.72], [5.764, 3.88, 22.299], [5.929, 7.843, 18.528], [7.515, 1.222, 21.194], [1.044, 7.566, 14.766], [7.521, 9.133, 18.643], [4.014, 2.586, 22.666], [9.87, 8.724, 14.728], [4.019, 6.466, 21.194], [9.266, 0.102, 20.906], [3.816, 1.406, 19.089], [4.013, 5.029, 22.725], [0.233, 6.547, 19.137], [2.259, 2.626, 20.714], [0.519, 5.026, 22.729], [9.261, 7.88, 20.714], [5.768, 0.103, 20.902], [6.439, 4.277, 16.739], [9.899, 1.961, 14.116], [7.905, 3.475, 18.587], [0.542, 10.473, 17.43], [7.488, 6.573, 19.122], [0.692, 1.281, 18.966], [5.768, 9.131, 22.292], [5.762, 2.63, 20.711], [2.35, 0.555, 14.695], [7.514, 5.031, 22.729], [9.17, 7.969, 18.533], [2.505, 9.468, 17.47], [0.509, 2.584, 22.67], [9.263, 3.881, 22.304], [4.058, 0.398, 17.378], [5.767, 5.35, 20.909], [5.259, 9.355, 17.293], [7.516, 6.469, 21.199], [4.011, 7.0, 18.92], [5.931, 1.621, 17.453], [2.27, 9.128, 22.292], [0.52, 6.463, 21.197], [7.541, 6.019, 15.885], [5.951, 7.055, 16.579], [2.275, 7.875, 20.707], [7.508, 2.588, 22.672], [4.023, 7.837, 22.665], [9.267, 5.354, 20.917], [2.036, 7.658, 18.468], [4.016, 1.217, 21.192], [2.145, 2.734, 18.604], [0.859, 4.046, 19.202], [8.51, 4.485, 15.128], [9.581, 8.963, 16.773], [0.524, 7.834, 22.664], [8.823, 7.072, 14.796], [2.267, 5.348, 20.907], [9.267, 9.133, 22.297], [0.71, 10.259, 15.343], [3.861, 3.895, 18.16], [0.517, 10.275, 22.723], [8.235, 3.104, 16.538], [5.748, 3.299, 18.438], [1.878, 6.337, 17.065], [2.264, 0.1, 20.903], [0.515, 1.216, 21.196], [2.265, 3.88, 22.299], [0.427, 9.03, 18.837], [5.768, 7.879, 20.707], [0.168, 5.548, 15.476], [1.62, 1.25, 12.999], [2.213, 1.486, 16.752], [4.985, 8.423, 15.029], [4.034, 7.742, 10.035], [8.549, 9.664, 12.254], [7.288, 0.04, 17.448], [3.466, 10.416, 10.97], [5.68, 1.89, 15.398], [10.096, 3.804, 16.986], [2.979, 9.272, 14.014], [7.403, 1.968, 14.972], [3.616, 5.599, 17.346], [4.306, 0.6, 15.336]]}, "structure_after_r2SCAN": {"cell_angstrom": [10.5, 10.5, 28.0], "elements": "O O O O O O Si O O O O Si O Si O O O O O O Si Si O O O Si O O Si Si O O Si O O O Si Si O O O Si O Si O Si O O O O O Si Si Si O O Si Si O Si O Si O Si O O O Si O O O Si O O O Hf O O O Hf Hf Hf O O O Hf Hf O O O O O O O O O O O Hf O O Hf O Hf O Hf O O Hf Hf O O Hf O O Hf Hf Hf O O O O O Hf Hf Hf O O O O O O Hf O O O Hf Hf O O Hf Hf O O Dy O O Dy Li Li Li Li Li O O O Li O", "tags": "10001101011011010100010001101011110100110100101110011000110110110010001012112222121121221212222111111221211221212112211222212111121221121112221211111111111111", "positions_angstrom": [[0.458, 5.227, 13.304], [0.661, 9.747, 8.247], [6.392, 0.08, 5.982], [7.056, 6.276, 7.872], [9.466, 0.998, 11.654], [6.636, 4.329, 9.719], [3.548, 4.322, 8.493], [10.26, 9.046, 12.551], [1.014, 5.761, 5.624], [2.672, 8.023, 8.808], [6.284, 7.397, 13.622], [2.032, 4.522, 5.923], [4.734, 6.509, 11.647], [6.381, 9.306, 10.059], [0.21, 8.219, 6.129], [8.62, 2.007, 9.469], [8.786, 9.761, 6.971], [3.702, 5.329, 9.735], [6.623, 9.384, 8.396], [3.448, 2.837, 9.141], [7.683, 5.137, 8.802], [6.296, 6.888, 12.072], [4.848, 4.446, 7.524], [6.923, 8.059, 6.046], [3.56, 4.6, 5.271], [10.271, 6.329, 9.614], [5.023, 3.885, 11.676], [0.083, 6.417, 8.035], [2.011, 9.399, 9.071], [8.781, 2.547, 7.996], [7.314, 0.042, 10.726], [2.628, 4.628, 12.057], [2.274, 7.761, 13.792], [3.508, 6.998, 14.464], [0.452, 0.403, 5.868], [0.274, 3.235, 11.675], [10.4, 6.648, 6.425], [6.131, 1.59, 6.549], [0.75, 5.377, 10.462], [8.917, 1.214, 16.303], [1.228, 3.154, 5.474], [0.989, 4.687, 11.92], [7.602, 1.926, 7.108], [0.953, 1.858, 6.435], [10.38, 7.773, 10.322], [5.069, 4.354, 5.917], [8.745, 5.822, 9.808], [6.936, 7.959, 10.971], [7.345, 2.651, 11.638], [2.431, 1.623, 7.044], [10.278, 2.245, 7.489], [0.03, 1.907, 12.525], [8.127, 1.452, 10.858], [3.51, 1.493, 8.236], [5.62, 2.829, 5.597], [5.017, 1.381, 7.703], [8.551, 1.142, 14.672], [6.596, 4.058, 11.321], [8.871, 6.285, 5.939], [3.967, 5.078, 11.325], [1.627, 9.626, 10.693], [7.275, 6.494, 6.28], [7.076, 5.43, 12.069], [0.782, 8.469, 11.466], [2.263, 4.556, 7.535], [8.531, 4.134, 7.864], [4.879, 9.368, 10.505], [10.399, 9.663, 6.801], [6.222, 5.468, 5.525], [3.064, 0.186, 9.046], [1.901, 7.521, 12.208], [7.186, 9.444, 6.861], [8.295, 10.199, 14.012], [3.75, 10.449, 22.454], [8.714, 6.32, 16.928], [9.318, 4.858, 18.489], [8.986, 2.803, 20.452], [7.246, 8.009, 22.408], [7.252, 10.452, 22.456], [5.497, 4.05, 22.036], [5.703, 7.959, 18.29], [7.248, 1.392, 20.931], [0.919, 7.656, 14.647], [7.28, 9.265, 18.392], [3.747, 2.756, 22.403], [9.755, 8.811, 14.544], [3.752, 6.637, 20.93], [8.999, 0.273, 20.642], [3.579, 1.606, 18.84], [3.746, 5.2, 22.462], [-0.054, 6.691, 18.868], [1.992, 2.796, 20.451], [0.252, 5.196, 22.466], [8.994, 8.05, 20.45], [5.501, 0.274, 20.639], [6.148, 4.378, 16.38], [9.736, 2.028, 13.941], [7.581, 3.663, 18.316], [0.292, 10.611, 17.211], [7.253, 6.705, 18.883], [0.458, 1.446, 18.701], [5.501, 9.302, 22.028], [5.495, 2.8, 20.448], [2.202, 0.636, 14.523], [7.247, 5.201, 22.466], [8.907, 8.078, 18.246], [2.278, 9.605, 17.239], [0.242, 2.754, 22.406], [8.996, 4.051, 22.04], [3.82, 0.552, 17.168], [5.5, 5.521, 20.646], [5.006, 9.48, 17.09], [7.249, 6.64, 20.936], [3.76, 7.151, 18.662], [5.683, 1.756, 17.201], [2.003, 9.298, 22.029], [0.253, 6.634, 20.934], [7.258, 6.17, 15.356], [5.838, 7.206, 16.381], [2.008, 8.046, 20.444], [7.241, 2.758, 22.409], [3.756, 8.007, 22.402], [9.0, 5.524, 20.654], [1.788, 7.791, 18.217], [3.749, 1.388, 20.928], [1.875, 2.934, 18.357], [0.564, 4.208, 18.964], [8.274, 4.575, 14.833], [9.35, 9.08, 16.524], [0.257, 8.005, 22.4], [8.797, 7.117, 14.501], [2.0, 5.518, 20.644], [9.0, 9.303, 22.034], [0.55, 10.362, 15.143], [3.588, 4.076, 17.866], [0.25, 10.445, 22.459], [7.95, 3.25, 16.26], [5.468, 3.459, 18.143], [1.609, 6.438, 16.859], [1.997, 0.27, 20.64], [0.248, 1.386, 20.933], [1.998, 4.05, 22.036], [0.172, 9.168, 18.588], [5.502, 8.049, 20.444], [-0.077, 5.653, 15.316], [1.519, 1.333, 12.826], [2.041, 1.634, 16.488], [4.846, 8.607, 14.931], [3.986, 7.645, 9.964], [8.579, 9.696, 12.078], [6.967, 0.176, 17.236], [3.437, 10.374, 10.966], [5.456, 2.028, 15.16], [9.811, 3.907, 16.761], [2.843, 9.333, 13.847], [7.198, 2.018, 14.72], [3.37, 5.759, 16.974], [4.165, 0.657, 15.124]]}, "notes_on_the_results": {"known_limit": "Where our DFT code holds a lanthanide's 4f shell in the core, it uses pslibrary's PAW files with an added f projector. That projector was set by agreement with VASP, so a repeat in VASP isn't wholly independent. "}, "run_times": ["melt and quench of 2 cells with the learned potential PET-MAD, 64 runs (158 atoms): 2,567 to 4,824 s each on 4 vCPUs (AMD EPYC, Intel Xeon).", "r²SCAN relaxation in our DFT code, 128 runs (158 atoms): 110 to 700 s each on 16 vCPUs (AMD EPYC, Intel Xeon).", "HSE06 single point in our DFT code, 4 runs (158 atoms): 462 to 659 s each on 16 vCPUs (AMD EPYC)."]}